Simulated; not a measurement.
{"material": "amorphous SiO₂/largely crystalline HfO₂ with an oxide layer of 50% Nb and 50% Sc, at 10.9×10¹⁴ cations/cm²", "family": "thinner and thicker dipole layers between amorphous silica and largely crystalline hafnia", "design": {"dopant": "Nb", "codopant": "Sc", "share": 50, "cations": 12}, "added_cations_1e14_per_cm2": {"Nb": 5.44, "Sc": 5.44}, "method": "Learned potentials made this structure. NEP89 quenched the two films, and PET-MAD relaxed them, and then, with every mass set to 25 u, melted the middle of the stack at 5000 K, held it at 3200 K for 4.5 ps, cooled it to 1400 K in 9 ps and then to 100 K, and relaxed it. r²SCAN at 500 eV (PAW, Γ point, dipole correction) then relaxed it for up to 12 steps, towards 0.12 eV/Å. Atoms tagged 0 stayed where the potentials put them, and those tagged 2 moved as one body. The undoped stacks' and crystalline oxides' values were calculated beforehand in the DFT code, with the same PAW files. A threshold shift is the vacuum step of a blank, which is the same stack with a layer of HfO₂, less this stack's. The blank's layer has as many cations as this one. What HSE06 adds to the blank is taken from a blank with eight. No cell was tested for whether bonds still join the silica to the hafnia.", "check_against_measurements": "At this dose the method failed its check. With La, Al and Y, mean shifts from the blank were 0.37 V off, where predicting no shift gives 0.29, though the three came out in the measured order. From the stack with no layer, which wasn't the check's zero, they were 0.20 V off. The measured values were interpolated or scaled from other doses, and the other elements and quantities are unchecked at this one. No measured shift was compared for Nb. Measured with Sc alone, in other stacks: −0.05 V for a whole film of its oxide, with fixed charge taken out (Adachi et al., ECS Transactions 11(4), 157, 2007).", "limits": "There is no silicon channel, gate metal or fixed charge, and the layer was put at the interface by hand. The potentials have no explicit long-range electrostatics. PET-MAD's energies favour large dipoles more than r²SCAN's do, so it probably exaggerates differences between layers. The slab's free faces can set its gap. The melt's height is fixed by an assumed volume for each oxide, which the added thickness mostly repeats.", "note": "This is one small glass. Its step scatters from glass to glass by 0.6 to 1.2 V, depending on the layer, so only the mean of many is a prediction. A state's shares are as the DFT code divides it among the atoms, and another division would give other shares.", "zero_of_the_shifts": "The blank only adds HfO₂ to HfO₂, which should shift nothing, yet its vacuum step lies 0.41 ± 0.05 V from that of the stack with no layer, for an unknown cause. So the zero of these shifts is unsure by about that much, and those from the blank were mostly more negative than the measured ones. This layer's mean shift is negative from the blank and positive from the stack with no layer, so the calculation doesn't show which way it moves a threshold.", "threshold_shift_of_all_cells_V": {"mean": -0.199, "standard_error": 0.065, "cells": 128, "mean_from_the_stack_with_no_layer": 0.211}, "r2SCAN": {"vacuum_step_hafnia_less_silica_eV": -1.813, "slab_gap_eV": 3.247, "highest_filled_state_shares": {"O": 0.95, "Si": 0.03, "Hf": 0.0, "Nb": 0.0, "Sc": 0.02}, "lowest_empty_state_shares": {"O": 0.32, "Si": 0.0, "Hf": 0.05, "Nb": 0.6, "Sc": 0.02}, "threshold_shift_V": -0.211, "largest_force_left_eV_per_angstrom": 0.109, "dopants": {"Nb": {"effective_coordination_number": 5.1, "oxygen_bond_angstrom": 1.948, "share_of_its_oxygens_on_Si": 0.23, "share_of_its_oxygens_on_Hf": 0.5}, "Sc": {"effective_coordination_number": 4.8, "oxygen_bond_angstrom": 2.059, "share_of_its_oxygens_on_Si": 0.23, "share_of_its_oxygens_on_Hf": 0.5}}, "Si_O_Si_bridges": 41, "oxygens_on_one_Si": 14, "O_O_bonds": 0}, "structure_from_the_learned_potentials": {"cell_angstrom": [10.5, 10.5, 31.0], "elements": "O Si Si Si O O O Si O O O O O O O Si O O Si Si O O Si O O Si O O Si O Si O Si O Si O O O Si O O O O O Si Si O O O Si O O O O Si O O Si O O O O O Si O Si O Si Si Si O O O O O Hf O Hf O O Hf Hf Hf Hf Hf O O O Hf O O O O Hf O Hf O O O O O O O O O O O O O Hf O Hf Hf O Hf Hf O O O O Hf Hf O O O Hf O O Hf O Hf Hf Hf O O O Hf O O O O Hf O O Nb Sc O Sc O O O Nb Nb O O Nb O O O Nb Sc O O O O O O O O Sc O Sc O O O Sc O O Nb O", "tags": "111010100110101011000100100011101000011111101111011010101000010100111010111121111111212121222221221212221222122122211111211122211122221122122121111111111111111111111111111111111111", "positions_angstrom": [[1.84, 5.167, 12.602], [5.862, 9.411, 10.401], [0.419, 9.369, 12.224], [6.634, 8.382, 7.631], [6.345, 1.88, 12.55], [3.826, 2.789, 8.946], [6.84, 8.95, 11.652], [9.465, 2.589, 8.399], [0.504, 2.255, 7.935], [7.825, 7.239, 13.366], [0.542, 8.391, 10.881], [0.215, 10.23, 7.893], [4.443, 8.68, 10.662], [9.564, 5.928, 6.212], [5.657, 0.521, 10.456], [0.152, 10.073, 6.257], [0.496, 3.049, 11.845], [7.255, 3.988, 11.288], [8.408, 1.641, 5.962], [4.251, 2.934, 7.406], [5.741, 6.997, 7.633], [2.865, 1.349, 16.364], [5.97, 5.375, 7.554], [7.142, 5.053, 6.49], [6.358, 6.431, 11.242], [5.689, 0.572, 6.224], [8.088, 7.968, 7.088], [10.138, 7.206, 8.522], [0.068, 1.668, 11.008], [3.595, 7.052, 13.59], [6.198, 4.969, 10.586], [8.391, 1.663, 7.597], [3.659, 3.388, 10.408], [6.766, 9.087, 9.073], [2.854, 0.858, 6.27], [1.548, 0.157, 5.598], [4.211, 0.313, 5.554], [1.302, 1.071, 10.105], [10.184, 7.157, 10.164], [10.135, 2.385, 20.274], [4.653, 4.583, 10.842], [6.549, 4.106, 13.827], [2.197, 4.054, 10.264], [4.683, 4.481, 7.107], [7.466, 7.472, 11.791], [3.373, 9.364, 18.652], [5.388, 2.203, 15.389], [9.408, 2.176, 9.98], [3.076, 2.492, 6.345], [7.273, 3.183, 12.701], [0.193, 5.662, 10.632], [6.43, 4.784, 8.99], [8.711, 7.298, 10.78], [9.149, 4.119, 8.002], [5.624, 3.806, 15.105], [2.651, 0.53, 7.88], [1.83, 9.455, 13.045], [9.586, 7.378, 6.989], [9.504, 0.503, 5.564], [8.792, 3.213, 5.563], [6.974, 1.133, 5.374], [3.88, 2.224, 11.5], [6.045, 9.573, 6.718], [5.088, 1.169, 11.847], [5.433, 1.809, 7.261], [8.686, 4.574, 6.509], [9.932, 8.653, 13.262], [8.898, 8.027, 14.318], [1.111, 4.529, 11.323], [1.196, 0.878, 8.514], [10.255, 0.358, 11.911], [10.424, 8.464, 6.091], [8.231, 2.676, 21.906], [3.032, 2.648, 20.025], [1.444, 2.599, 21.951], [8.288, 6.628, 20.186], [10.122, 1.278, 23.811], [2.892, 4.177, 21.482], [4.835, 7.886, 21.94], [1.183, 1.375, 14.25], [4.923, 1.443, 20.183], [9.933, 4.096, 21.498], [10.233, 9.082, 21.465], [6.676, 9.368, 21.511], [6.622, 5.057, 25.2], [3.112, 5.472, 19.755], [4.873, 9.009, 25.564], [4.926, 2.637, 21.901], [4.873, 7.641, 24.094], [6.485, 5.395, 19.836], [3.118, 3.807, 23.614], [6.622, 6.525, 23.805], [10.125, 3.806, 23.617], [10.121, 5.056, 25.203], [3.12, 1.277, 23.809], [8.189, 1.442, 20.104], [4.869, 3.76, 25.564], [1.374, 9.006, 25.566], [3.38, 8.211, 19.825], [10.121, 6.525, 23.81], [1.477, 0.048, 21.79], [1.374, 3.759, 25.576], [1.371, 0.948, 25.626], [8.372, 0.952, 25.625], [1.146, 1.769, 18.463], [8.368, 6.204, 25.623], [6.629, 3.804, 23.617], [4.873, 0.95, 25.618], [4.739, 5.182, 21.688], [4.872, 2.391, 24.093], [6.629, 9.054, 23.611], [0.154, 8.829, 18.171], [1.371, 7.64, 24.091], [1.371, 6.202, 25.624], [8.372, 7.643, 24.092], [1.888, 10.467, 15.289], [6.726, 0.079, 16.685], [1.135, 5.078, 21.487], [9.929, 7.786, 19.9], [1.436, 8.012, 21.977], [10.122, 10.303, 25.197], [3.103, 9.262, 21.595], [0.307, 10.169, 19.738], [8.281, 5.285, 21.781], [3.124, 6.526, 23.809], [6.624, 10.306, 25.196], [10.124, 9.055, 23.61], [4.866, 10.436, 21.634], [6.533, 4.052, 21.511], [8.523, 10.408, 21.421], [1.371, 2.393, 24.1], [8.374, 2.395, 24.098], [3.121, 10.302, 25.196], [8.377, 3.76, 25.575], [7.766, 6.888, 18.075], [8.351, 7.928, 21.923], [3.121, 5.055, 25.201], [6.626, 1.277, 23.806], [6.562, 8.004, 20.0], [4.874, 6.202, 25.626], [8.375, 9.009, 25.567], [4.82, 6.627, 20.24], [3.121, 9.054, 23.609], [3.87, 4.308, 17.327], [3.02, 5.784, 17.81], [10.144, 3.213, 18.274], [3.94, 9.938, 15.331], [7.399, 4.988, 17.833], [2.149, 9.225, 17.648], [0.82, 4.549, 14.874], [8.76, 2.858, 13.112], [1.381, 1.371, 20.361], [2.784, 5.574, 14.205], [0.651, 6.899, 17.697], [6.583, 2.717, 19.931], [4.857, 0.679, 16.397], [0.113, 9.995, 16.36], [4.786, 9.535, 17.918], [2.322, 6.282, 15.952], [0.156, 5.641, 16.322], [10.371, 2.788, 14.169], [9.246, 1.745, 15.563], [6.585, 0.152, 19.8], [4.559, 6.786, 18.085], [3.11, 0.126, 19.744], [6.273, 4.544, 16.365], [4.665, 1.676, 18.116], [1.289, 4.334, 17.648], [9.688, 6.929, 15.265], [2.821, 2.665, 17.824], [4.123, 4.366, 14.618], [6.799, 8.782, 18.062], [8.703, 9.448, 18.015], [8.732, 1.642, 18.139], [4.519, 0.034, 12.808], [3.717, 8.835, 12.486], [8.301, 9.225, 15.216], [9.237, 4.529, 16.857], [8.702, 0.266, 16.445], [9.201, 4.705, 19.513]]}, "structure_after_r2SCAN": {"cell_angstrom": [10.5, 10.5, 31.0], "elements": "O Si Si Si O O O Si O O O O O O O Si O O Si Si O O Si O O Si O O Si O Si O Si O Si O O O Si O O O O O Si Si O O O Si O O O O Si O O Si O O O O O Si O Si O Si Si Si O O O O O Hf O Hf O O Hf Hf Hf Hf Hf O O O Hf O O O O Hf O Hf O O O O O O O O O O O O O Hf O Hf Hf O Hf Hf O O O O Hf Hf O O O Hf O O Hf O Hf Hf Hf O O O Hf O O O O Hf O O Nb Sc O Sc O O O Nb Nb O O Nb O O O Nb Sc O O O O O O O O Sc O Sc O O O Sc O O Nb O", "tags": "111010100110101011000100100011101000011111101111011010101000010100111010111121111111212121222221221212221222122122211111211122211122221122122121111111111111111111111111111111111111", "positions_angstrom": [[1.621, 5.216, 12.542], [5.778, 9.393, 10.346], [0.269, 9.306, 12.196], [6.634, 8.382, 7.631], [6.146, 1.705, 12.619], [3.826, 2.789, 8.946], [6.709, 8.927, 11.629], [9.465, 2.589, 8.399], [0.504, 2.255, 7.935], [7.697, 7.233, 13.329], [0.463, 8.272, 10.914], [0.215, 10.23, 7.893], [4.366, 8.628, 10.537], [9.564, 5.928, 6.212], [5.514, 0.494, 10.418], [0.152, 10.073, 6.257], [0.361, 3.0, 11.866], [6.973, 3.832, 11.3], [8.408, 1.641, 5.962], [4.251, 2.934, 7.406], [5.741, 6.997, 7.633], [2.384, 1.284, 16.223], [5.97, 5.375, 7.554], [7.142, 5.053, 6.49], [6.288, 6.363, 11.249], [5.689, 0.572, 6.224], [8.088, 7.968, 7.088], [10.138, 7.206, 8.522], [-0.004, 1.616, 10.995], [3.5, 7.049, 13.534], [6.069, 4.929, 10.564], [8.391, 1.663, 7.597], [3.547, 3.412, 10.376], [6.766, 9.087, 9.073], [2.854, 0.858, 6.27], [1.548, 0.157, 5.598], [4.211, 0.313, 5.554], [1.27, 1.062, 10.113], [10.078, 7.095, 10.149], [9.512, 2.308, 20.065], [4.481, 4.677, 10.737], [6.31, 3.97, 13.846], [2.048, 3.993, 10.252], [4.683, 4.481, 7.107], [7.352, 7.455, 11.752], [2.807, 9.33, 18.505], [4.943, 2.129, 15.27], [9.369, 2.176, 9.967], [3.076, 2.492, 6.345], [7.019, 3.042, 12.712], [-0.006, 5.565, 10.586], [6.43, 4.784, 8.99], [8.599, 7.306, 10.738], [9.149, 4.119, 8.002], [5.245, 3.719, 15.027], [2.651, 0.53, 7.88], [1.672, 9.382, 13.014], [9.586, 7.378, 6.989], [9.504, 0.503, 5.564], [8.792, 3.213, 5.563], [6.974, 1.133, 5.374], [3.794, 2.279, 11.492], [6.045, 9.573, 6.718], [4.901, 1.114, 11.799], [5.433, 1.809, 7.261], [8.686, 4.574, 6.509], [9.808, 8.657, 13.305], [8.647, 8.142, 14.292], [0.94, 4.466, 11.295], [1.196, 0.878, 8.514], [10.109, 0.258, 11.788], [10.424, 8.464, 6.091], [7.616, 2.648, 21.768], [2.391, 2.602, 19.864], [0.78, 2.579, 21.774], [7.66, 6.62, 20.085], [9.461, 1.261, 23.652], [2.268, 4.141, 21.329], [4.186, 7.866, 21.793], [0.734, 1.193, 14.147], [4.292, 1.418, 20.046], [9.328, 4.033, 21.296], [9.618, 9.052, 21.283], [6.034, 9.348, 21.369], [5.961, 5.04, 25.041], [2.522, 5.422, 19.631], [4.212, 8.992, 25.406], [4.248, 2.627, 21.753], [4.213, 7.624, 23.935], [5.88, 5.393, 19.719], [2.457, 3.79, 23.455], [5.961, 6.508, 23.646], [9.464, 3.789, 23.458], [9.461, 5.039, 25.044], [2.459, 1.26, 23.65], [7.547, 1.433, 19.999], [4.208, 3.743, 25.406], [0.714, 8.989, 25.407], [2.752, 8.177, 19.674], [9.46, 6.508, 23.651], [0.82, 0.034, 21.624], [0.713, 3.742, 25.418], [0.71, 0.932, 25.468], [7.711, 0.935, 25.466], [0.555, 1.704, 18.259], [7.707, 6.187, 25.465], [5.968, 3.788, 23.458], [4.212, 0.933, 25.46], [4.124, 5.16, 21.565], [4.212, 2.374, 23.934], [5.968, 9.037, 23.452], [-0.36, 8.696, 17.984], [0.71, 7.624, 23.932], [0.71, 6.185, 25.465], [7.712, 7.626, 23.933], [1.482, 10.323, 15.199], [6.245, 0.014, 16.56], [0.507, 5.045, 21.325], [9.298, 7.742, 19.725], [0.794, 7.989, 21.816], [9.461, 10.286, 25.038], [2.45, 9.246, 21.437], [-0.209, 10.051, 19.522], [7.685, 5.244, 21.634], [2.463, 6.509, 23.65], [5.963, 10.289, 25.037], [9.463, 9.038, 23.451], [4.22, 10.412, 21.49], [5.904, 4.042, 21.367], [7.921, 10.365, 21.248], [0.71, 2.376, 23.942], [7.713, 2.378, 23.939], [2.46, 10.285, 25.037], [7.716, 3.743, 25.416], [7.183, 6.925, 17.974], [7.712, 7.904, 21.777], [2.46, 5.038, 25.042], [5.965, 1.26, 23.647], [5.939, 7.987, 19.879], [4.213, 6.186, 25.468], [7.714, 8.992, 25.408], [4.21, 6.6, 20.114], [2.46, 9.037, 23.45], [3.216, 4.323, 17.16], [2.419, 5.828, 17.709], [9.491, 3.036, 17.91], [3.531, 9.869, 15.243], [6.906, 5.004, 17.756], [1.637, 9.166, 17.438], [0.296, 4.588, 14.72], [8.513, 2.692, 13.085], [0.754, 1.342, 20.157], [2.562, 5.65, 14.112], [0.376, 6.771, 17.691], [5.936, 2.694, 19.824], [4.39, 0.638, 16.3], [-0.372, 9.969, 16.276], [4.247, 9.522, 17.834], [1.874, 6.309, 15.764], [-0.302, 5.582, 16.198], [10.059, 2.712, 14.186], [9.065, 1.903, 15.843], [5.967, 0.122, 19.68], [3.979, 6.78, 17.965], [2.498, 0.091, 19.578], [5.759, 4.436, 16.348], [4.103, 1.665, 17.994], [0.669, 4.232, 17.424], [9.328, 7.179, 15.439], [2.255, 2.636, 17.653], [3.804, 4.337, 14.48], [6.252, 8.804, 17.957], [8.203, 9.409, 17.807], [8.04, 1.544, 18.052], [4.238, -0.028, 12.683], [3.534, 8.76, 12.324], [7.925, 9.435, 14.947], [8.676, 4.609, 16.657], [8.275, 0.275, 16.36], [8.531, 4.606, 19.317]]}, "run_times": ["melt and quench of 2 cells with the learned potential PET-MAD, 64 runs (180 atoms): 2,268 to 5,567 s each on 4 vCPUs (AMD EPYC, Intel Xeon).", "r²SCAN relaxation, 128 runs (180 atoms): 93 to 1,139 s each on 16 vCPUs (AMD EPYC, Intel Xeon).", "HSE06 single point, 4 runs (180 atoms): 490 to 1,133 s each on 16 vCPUs (AMD EPYC, Intel Xeon)."]}